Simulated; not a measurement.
{"formula": "Ba3Pd2Sb4", "space_group": "C2/m", "property": "surface energy and work function", "of": {"face": "(0 1 0)", "termination": "Ba3Pd2Sb4, with Ba3Pd2Sb4 at 2.41 Å beneath it as cut"}, "method": {"name": "r²SCAN+rVV10 on a slab", "program": "dft", "known_error": "In our r²SCAN tests, work functions were 0.2 eV too low on average and up to 0.7 (37 faces of 16 crystals), and five elements' mean surface energies within 21% of measurement; compounds' are untested."}, "notes": ["The surface stress is rough: in our test on one face of a metal, it went from 0.8 to 1.9 N/m with the mesh and the thickness.", "The cut breaks 13.7 Ba–Sb (3.63 to 3.69 Å), 6.9 Ba–Pd (3.72 to 3.80 Å), 3.4 Pd–Sb (2.64 Å) and 1.7 Sb–Sb (2.94 Å) bonds per nm², for the two new faces together.", "The slab is bare and stoichiometric. A learned potential (PET-OMat) chose its cut and starting positions, from which r²SCAN+rVV10 relaxed it, with its middle held. A reconstruction may have been missed, and no other thickness was tried.", "The values leave out spin–orbit coupling."], "structure": {"cell": {"a": 12.624, "b": 4.815, "c": 9.329, "beta": 97.74}, "sites": [["Ba", "2a", 0, 0, 0], ["Ba", "4i", 0.3413, 0, 0.3382], ["Pd", "4i", 0.3938, 0, 0.7126], ["Sb", "4i", 0.0645, 0, 0.3805], ["Sb", "4i", 0.2843, 0, 0.9288]], "relaxed_in": "r²SCAN+rVV10", "starting_structure": "a calculated one from the Alexandria database", "slab": {"atoms": 45, "thickness_A": 12.0, "surface_cell": {"a": 9.33, "b": 12.62, "gamma": 82.3}}}, "values": {"surface_energy_J_per_m2": 0.79, "work_function_eV": 3.46, "tensile_surface_stress_averaged_over_directions_N_per_m": 0.1, "outer_atoms_move_out_from_slab_middle_A": {"Sb": {"least": -0.01, "greatest": 0.1}, "Ba": {"least": -0.18, "greatest": 0.07}, "Pd": -0.44}}, "ground_state": {"method": "r²SCAN+rVV10", "program": "dft", "energy_above_hull_meV_per_atom": 14, "magnetic_order": "none"}, "run_times": {"this_property": ["The learned potential PET-OMat, first guess at the structure, which DFT may not use (9 atoms): 7 s on 4 vCPUs (AMD EPYC).", "The learned potential PET-OMat, screening and relaxations of candidate slabs, 4 runs (at most 112 atoms): from 42 s (1 face) to 3.2 min (15 faces) on 16 vCPUs, summing to 5.9 min.", "r²SCAN+rVV10 relaxation in a fixed cell, 4 runs (cell with vacuum): from 55 s (18 atoms, 64 k-points, 6 steps) to 3.9 min (54 atoms, 16 k-points, 8 steps) on 16 vCPUs (Intel Xeon), summing to 7.3 min.", "r²SCAN+rVV10 single point, 8 runs: from 42 s (9 atoms, 1,152 k-points) to 3.6 min (54 atoms, 36 k-points, cell with vacuum) on 16 vCPUs (Intel Xeon), summing to 16 min.", "Together these used 7.9 vCPU-hours.", "These runs were for 4 cuts of its faces together."]}}